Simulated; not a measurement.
{"formula": "Ce3O4Br", "space_group": "Cmcm", "property": "effective masses", "method": {"name": "r²SCAN+U without spin–orbit coupling or phonons, as the bare bands' conductivity masses, averaged over each edge's carriers at 300 K", "program": "The DFT code and BoltzTraP2 26.3.1"}, "notes": ["A carrier's mass is the harmonic mean over directions.", "The distance to the next band is the least at one k-point, among the states within 0.1 eV of the edge.", "A density-of-states mass is that of one band with both spins which would hold as many carriers.", "The moments are held in their order, which a real crystal may have lost at 300 K. Another order, even of nearly the same energy, can halve or double a heavy mass.", "Values are capped at 50 mₑ. A heavier mass is only rough, and the interpolation's noise can make it far too light.", "These masses can depend strongly on the U, and with the same U two codes differed by a quarter in one of our tests. Real carriers in such a crystal may hop as small polarons, which are left out.", "Coordinates of k are in the reciprocal axes of the conventional cell.", "The remaining notes are on the crystal's structure and ground state.", "In our tests on UO₂, CeO₂ and CeF₃, the gap in r²SCAN+U was about 1 to 3 eV too narrow (against the measured gaps in Chen and Kaltsoyannis, J. Phys. Chem. C 126, 11426, 2022; Lukens et al., Chemical Science, 2023; and Itoh et al., Journal of Luminescence, 2009).", "r²SCAN+U can choose the wrong magnetic order, or give one to a crystal that really has none."], "caution": "Some of these results are doubtful; see the notes after them.", "structure": {"cell": {"a": 4.249, "b": 12.393, "c": 12.26}, "sites": [["Ce", "4c", 0, 0.3795, 0.25], ["Ce", "8f", 0, 0.3205, 0.6017], ["O", "4c", 0, 0.5641, 0.25], ["O", "4c", 0, 0.8017, 0.25], ["O", "8f", 0, 0.2664, 0.0903], ["Br", "4a", 0, 0, 0]], "relaxed_in": "r²SCAN+U (U = 1 eV on Ce)", "starting_structure": "a guess, made by putting other elements into another crystal's structure, and relaxing or resizing it with learned potentials"}, "values": {"electron_mass_mₑ": 1.1, "electron_masses_by_direction_mₑ": {"along a": 0.7, "along c": 1.1, "along b": 1.9}, "electron_density_of_states_mass_mₑ": 0.77, "effective_density_of_conduction_states_at_300_K_per_cm3": 1.7e+19, "conduction_bottom_at": "Γ", "distance_to_the_next_conduction_band_of_its_spin_eV": 0.06, "distance_to_the_conduction_bottom_of_the_other_spin_eV": 0.28, "hole_mass_mₑ": 19, "hole_masses_by_direction_mₑ": {"along c": 13, "along a": 15, "along b": "over 50"}, "hole_density_of_states_mass_mₑ": 11, "effective_density_of_valence_states_at_300_K_per_cm3": 8.9e+20, "valence_top_at": "zone-boundary point k = (0, 1, 0)", "distance_to_the_next_valence_band_of_its_spin_eV": 0.0, "distance_to_the_valence_top_of_the_other_spin_eV": "over 3"}, "ground_state": {"method": "r²SCAN+U", "program": "dft", "energy_above_hull_meV_per_atom": 0, "magnetic_order": "ferromagnetic", "kind_of_order_is_decided_in_this_method": false}, "notes_on_the_results": {"notes": ["The valence band comes within 0.02 eV of its top at Γ too.", "Holes, whose edge lies at the zone-boundary point k = (0, 1, 0): 13.2 mₑ along c, 14.6 along a and 75 along b, with a harmonic mean of 19.1. Their band comes within 0.02 eV of that edge at Γ, where the gap counts as direct. Their density-of-states mass, that of one band with both spins which would hold as many carriers as all their valleys do, is 10.8 mₑ. At the edge's own wavevector, the next band of its spin lies 0.10 eV lower. Among the states within 0.1 eV of the edge, that vertical distance falls to zero. The other spin's edge lies about 3.01 eV lower.", "The gap of these bands, 1.27 eV, is well under HSE06's, 2.85, so their edges may be other states than the real ones, or have other shapes.", "The conduction band may be cerium's 4f, which r²SCAN misplaces.", "The remaining notes are on the crystal's structure and ground state.", "The magnetic order is undecided, since the lowest states are too close to rank with confidence.", "The gap depends on the order: in r²SCAN+U and on the same k-points, another state, with opposed spins and no net moment, has a gap that is 0.10 eV wider."], "on_the_method": {"known_error": "We have no test on magnets or on bands as narrow as its holes', whose masses depend strongly on the functional and the U, and whose real carriers often hop as small polarons."}}, "run_times": {"this_property": ["r²SCAN+U single point with band energies, 5 runs (16 atoms, 162 k-points, spin-polarised): from 62 s (bands at 40 k-points) to 2.7 min (bands at 320 k-points) on 16 vCPUs, summing to 8.9 min.", "BoltzTraP2, band interpolation and Boltzmann transport (16 atoms, 14 bands, 335 irreducible k-points): 6 s on 4 vCPUs (AMD EPYC).", "Together these used 2.4 vCPU-hours."]}}